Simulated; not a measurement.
{"film": "NbSi2", "face": "NbSi₂(10-12)", "precursor": "Nb(N(CH3)2)5", "co_reactants": ["Si2H6"], "about": "A calculated cycle of thermal atomic layer deposition (ALD), in growth on one face of the film itself, so it says nothing of nucleation on another material. Its values are calculated, and use a measurement only where they say so. The precursor and the process may never have been tried, and volatility wasn't calculated. * marks an adsorbed species, (g) a gas and (s) a solid. Formulas show which atoms are joined, and no multiple bonds.", "caveat": "In rev-vdW-DF2's tests of this slab with Cl, CO and an adatom, a finer k-mesh than the energies' moved an energy of adsorption by up to 0.006 eV (0.5%), a wider cell (where the site was the same) by 0.01 eV (1.0%), and more held layers by 0.03 eV (2.5%), where the percentages are of those energies' mean size.", "series": ["Thermal ALD on NbSi₂(10-12) with Si2H6, in which the metal's precursor changes", "Thermal ALD on NbSi₂(10-12) from Nb(N(CH3)2)5, in which the co-reactant changes", "Thermal ALD from Nb(N(CH3)2)5 and Si2H6, in which the film or its face changes"], "method": {"slab": "The slab was cut from the crystal at rev-vdW-DF2's lattice (a = 4.810, c = 6.607 Å), and is 7.6 Å thick, with its lowest 52% of atoms held and Si outermost. In rev-vdW-DF2 it had the lowest surface energy, by only 1 to 3%, of 24 endings of 6 low-index faces that aren't polar, each in its smallest cell, at chemical potentials midway between those of the film's equilibria with its two neighbouring solids.", "dft": "Plane-wave PAW DFT in our DFT code. Each adsorbed fragment and each step was calculated alone on a slab about 11 to 14 Å wide. Learned potentials proposed poses and paths, and rev-vdW-DF2 gave the structures and the adsorbates' harmonic vibrations. r²SCAN+rVV10, optB88-vdW and RPBE are single points on those. optB88-vdW is close kin to rev-vdW-DF2, so their agreement shows little. RPBE has no dispersion, and can leave a molecule unbound on those structures, which acts as a false barrier to its landing, so its kinetics means little for bulky precursors.", "network": "The steps were listed by rule: the loss of each ligand, the scissions of small fragments, chosen transfers of H and of ligands, and the ways to volatile products. A step outside that list may be faster. A metal complex or silane that any of our cycles doses is taken only in the pose in which it lands, even where a step makes it on the face. Some have a form that is lower by 0.2 to about 2 eV, so such a step can be far too slow. A larger ligand breaks down only by the one or two routes that a rough search with the learned potential PET-MAD found easiest, and takes H in one order. That choice matters: for one Ru precursor, adding other cycles' carbon fragments cut the growth 7 to 600 times, and the precursor's own deposition thousands of times.", "rates": "Harmonic transition-state theory, on the adsorbates' own modes less a saddle's lowest, with those under 50 cm⁻¹ raised to that, and ideal gases with their full entropy. There's no tunnelling, and equivalent paths count once. Diffusion and a molecule's landing in its adsorbed state are assumed to have no barrier. An atom joins or leaves a solid, with no barrier, as a bare adatom. On a flat face a lone one usually lies well above the solid, so the last ligand may leave more easily at a real step or island. A metal atom can also do so with one of the face's O, as at a kink, and in a further run with one halogen. Either can give etching, which may or may not be real. Where DFT's layers of a compound film's own elements, or of Al or Zn, gather into islands, atoms also pass straight between those and the solids, which can speed etching as well as growth, though a step's values are a lone adatom's. Other atoms first have to leave theirs.", "simulation": "Our own mean-field rate equations, with 15 sites a nm² and nothing fitted to measurements, ran from the clean face for up to 100 cycles. Residues can go on building up for thousands, so even a growth that isn't marked as still changing may later fall, or stop. By-products never return, one with a metal, Si or B but no C or H leaves no faster than its vapour pressure in that functional allows (where it isn't also a reactant, and the calculated solids and 100 Pa of O2 can make it up; RPBE's is often many powers of ten above the others', and can give false etching), and the face keeps its structure. In a cycle, residues stay on top and block the face, and a solid that their chemical potentials favour is only noted. The precursor was also run by itself, on the steps that all its cycles on this face share, and once more with its metal's carbides, nitrides, oxides and phosphides free to grow and one atomic layer of the film within reach. Any carbon of its own can also become graphite, with no barrier, in a third such run, and in no other. In those three its own O, and its N except on a nitride, are crowded as its other fragments are. No other solid has a surface of its own, so the model can miss the growth of an oxide that ends a real window. The cycles ended sooner only where they repeated exactly, or were very slow to integrate. Any others are marked as still changing if their deposit varied by over 5% plus 0.005 atoms a nm² in the last 30, unless they swing. A swing's mean can depend on the time steps. The metal and each calculated compound of the film's two elements can grow, with no barrier to nucleation or to mixing, though a bare metal atom reaches a compound only through its pure solid, and one atomic layer of the earlier film can react in each cycle, or in the whole of a reactant's run by itself. Many windows rest on that depth. Si or B that nothing takes up stays adsorbed, so its dose limits itself by assumption. Bare foreign adatoms that are under 1e-20 a site name no solid, unless the face also holds islands of them, or bare carbon chains.", "crowding": "A fragment's binding weakens as in DFT's layers of it, or of one with the same two or more atoms other than H, and steeply beyond the densest, which a small cell can make too sharp for a large ligand. Any other, and NH3, is raised by the layer's spreading pressure times its van der Waals footprint, and if it's volatile by at most its binding. Any attraction in DFT's layers is left out, unless single atoms gather into islands. A gas with a calculated vapour pressure counts as volatile above 1e-4 Pa, a sharp switch that can itself start or stop the growth. Only this cycle's own layers lend their curves, so another cycle on this face may crowd the same fragment differently. A molecule that may lie on top of the layer takes almost no room, so one that evaporates slowly can pile up past a layer. A metal complex's saddle is raised as its reactants are, and any other by the mean of its two sides. There are no hydrogen bonds between unlike species, so NH3 and H2O are hindered too much. In 5678 of our rev-vdW-DF2 calculations of a fragment or a saddle in a layer of another, made after this rule was chosen, the mean rise was 0.52 eV, and 0.80 eV by this rule, whose mean error was 0.50 eV (77% of the rises' mean size). 40% of those layers were of O, CO, Cl or F, and 75% on pure metals. A full layer can jam, since a step's products need their whole size in it, which can give a false lack of growth. Growth can be very sensitive to those sizes: making one residue 7% smaller cut one cycle's a hundredfold, and giving fragments that differ only in H their own sizes, in place of one, moved some onsets by over 200 K, in several functionals alike. The model also assumes that H crowds only H, that bare metal atoms crowd only each other, that a co-reactant's own O, N, halogen, Si, B, Al or Zn species crowd only each other (but for O beside a halide or oxide precursor), and that all the rest crowd each other. In DFT's layers those groups do crowd each other. The assumption stands in for a real layer's defects and for reactions on top of it, so the groups' amounts can add up to more than a real face holds. One further run has a single group. Where a layer was calculated in two cells, and its lone fragment binds more strongly in the wider one than in the narrower, that gain is left out, as is any smaller repulsion."}, "checks_against_measurements": ["This model missed our pass mark against published processes (70% of each outcome right, and temperatures within 50 K, better than guessing their median and 75% in order). So did an earlier version, whose cases guided its changes. It ran at its own doses, on flat faces, and is fitted to no case, but wasn't built blind to any. Growth counted, self-limited or not, at any temperature that the paper tried, unless one foreign solid stayed favoured. The figures are rev-vdW-DF2's. Its new cases are too few for a pass. Of 6 processes that grew the metal, it grew it in 3, but all of those are just old cases with one more dose. In 6 that grew an oxide or a nitride, it grew no metal, but nothing else either. For 7 precursors, its temperatures of decomposition were a mean 219 K from the published ones (42% of the absolute temperature; +162 K with its sign), or 120 K (23%; +40 K) if their carbon can become graphite, against 85 K for guessing their median. Many of the published ones are only upper bounds, and one is disputed. On the old cases, which are no test of the changes, it grew the metal in 19 of the 24 that did (RPBE in 4, and rev-vdW-DF2 in 2 if every adsorbate crowds every other), and wrongly in 3 of the 11 that didn't. It was off by 78 K (16%; +58 K) in 18 lowest reported temperatures of growth, against 47 K for guessing, and by 267 K (50%; +255 K) in 8 of decomposition, or 126 K (24%; +37 K) with graphite, against 86 K. Temperatures outside 50 to 650 °C count as those ends, and without graphite 9 of the 15 precursors didn't decompose below 650 °C. Most of the processes that grew the metal burn the ligands of Ru, Rh or Ir, and none confirms the model's growth from a chloride, or of a silicide or an aluminide.", "Against the tabulated enthalpies of 26 whole reactions of 12 precursors (halides, carbonyls and RuO₄), for each molecule of precursor, the mean absolute error was 1.57 eV (47% of the mean size) in rev-vdW-DF2, 1.59 (47%) in r²SCAN+rVV10, 1.94 (57%) in optB88-vdW and 1.76 (52%) in RPBE. Every one was too far uphill in every method, so the methods' spread doesn't show this error. VASP repeated three of them in all but RPBE, and was a further 0.05 to 0.36 eV uphill (2% to 13% of the error). In rev-vdW-DF2, 93 differences between them of over 0.3 eV (5.1 on average) were 15% off, and 95% had the right sign. So rev-vdW-DF2 missed our pass mark (0.5 eV and 15%). For 3 that burn two precursors' ligands, the mean absolute error was 5.53 eV (8.9% of the mean size) in rev-vdW-DF2, 4.46 (7.1%) in r²SCAN+rVV10, 5.67 (9.1%) in optB88-vdW and 4.88 (7.8%) in RPBE. So rev-vdW-DF2 missed our pass mark (the same).", "Against 15 barriers of small molecules on Ru, Rh, Ir and NiAl, derived from measurements (three are those of functionals that match molecular beams, one of them RPBE), the mean absolute error was 0.41 eV (46% of the mean size) in rev-vdW-DF2, 0.50 (55%) in r²SCAN+rVV10, 0.35 (39%) in optB88-vdW and 0.16 (18%) in RPBE. On average rev-vdW-DF2 put the 7 from the gas 0.56 eV (77%) too low, the 5 splittings on the surface 0.29 eV (31%) too low and the 3 recombinations 0.28 eV (22%) too high. In rev-vdW-DF2, 29 differences between them of over 0.2 eV (0.87 on average) were 58% off, and 86% had the right sign. So rev-vdW-DF2 missed our pass mark (0.2 eV and 25%, with differences under 50% off and 85% right in sign). RPBE met it. Trends between faces are barely tested. No measured case had a halogen, a precursor or a large ligand, or was on Mo or a silicide.", "Against 9 binding energies of H, O and small molecules on Ru, Rh and Ir, derived from measurements, the mean absolute error was 0.33 eV (29% of the mean size) in rev-vdW-DF2, 0.49 (43%) in r²SCAN+rVV10, 0.33 (29%) in optB88-vdW and 0.29 (25%) in RPBE. In rev-vdW-DF2, all of them were too strong. RPBE's error is mostly that of NH₃ and two alkanes, which it binds too weakly or not at all. So rev-vdW-DF2 missed our pass mark (0.2 eV and 25%, with differences under 50% off and 85% right in sign). Trends between faces are barely tested. No measured case had a halogen, a precursor or a large ligand, or was on Mo or a compound."], "this_network": {"fragments": 58, "steps": {"with a saddle": 92}, "layers": 16}, "how_steps_are_given": "All are for the bare face, and count from reactants that lie apart, so crowding changes them. A rate is the constant times each reactant's coverage, and a landing's is for one site at its dose's pressure. The lists of fastest steps rank only scissions, chosen transfers and desorption, and not additions or most other reverse steps, which may be faster.", "cycle": {"simulation": "rev-vdW-DF2's at 400 °C", "outcome": "no growth of NbSi2, with solid SiC favoured", "route": "A closed route for one unit of film, which doesn't run at any useful rate. It's pieced together from the commonest steps in any of that simulation's cycles, with a preference for taking up a co-reactant and for ordinary by-products.", "net": {"reaction": "Nb(N(CH3)2)5(g) + Si2H6(g) → NbSi2(s) + 5 CH3NCH2(g) + 11/2 H2(g)", "electronic energy, and free energy at 200, 300 and 400 °C with each gas at 1 bar, in eV": {"rev-vdW-DF2": [4.42, -2.16, -3.33, -4.5], "r²SCAN+rVV10": [5.18, -1.4, -2.57, -3.75], "optB88-vdW": [4.98, -1.6, -2.77, -3.94], "RPBE": [3.02, -3.56, -4.73, -5.91]}, "by_other_methods": {"about": "Enthalpy at 298 K, partly from measurement. The gases and the solid's free atoms are in each method, in Gaussians, with rev-vdW-DF2's vibrations. It has no spin–orbit coupling, whose lowering of a heavy atom would put deposition further downhill. No rate or simulation uses it. Against the tabulated enthalpies of 12 reductions of gaseous halides and oxides by H₂, the mean absolute error was 0.46 eV (20% of the mean size) in ωB97M-V, 0.55 (23%) in ωB97M(2) and 0.35 (15%) in CCSD(T). So ωB97M-V missed our pass mark (0.5 eV and 15%). On the 26 reactions by which the slabs' methods were checked, the mean absolute error was 0.72 eV (21% of the mean size) in ωB97M-V, 0.85 (25%) in ωB97M(2) and 0.32 (9.4%) in CCSD(T). On the 3 that burn ligands, the mean absolute error was 1.68 eV (2.7% of the mean size) in ωB97M-V, 1.68 (2.7%) in ωB97M(2) and 0.32 (2.1%) in CCSD(T) (on the 1 that gave a value). No scored case had Rh or Ir.", "enthalpy_at_25_°C_eV": {"CCSD(T)": 3.09, "ωB97M-V": 2.92, "ωB97M(2)": 3.34}}}, "doses": [{"dose": "Nb(N(CH3)2)5", "sum": "Nb(N(CH3)2)5(g) + 2 Si* → NbSi2(s) + 5 CH3NCH2(g) + 5/2 H2(g)", "steps": [{"step": "Nb(N(CH3)2)5(g) → Nb(N(CH3)2)5*", "rev-vdW-DF2": [-0.97, 0.0, 3.7, 3.6, 3.6], "r²SCAN+rVV10": [-1.0, 0.0, 3.7, 3.6, 3.6], "optB88-vdW": [-1.18, 0.0, 3.7, 3.6, 3.6], "RPBE": [0.63, 0.63, -9.2, -7.8, -6.8]}, {"step": "Nb(N(CH3)2)5* → Nb(CH3NCH2)(N(CH3)2)4* + H*", "rev-vdW-DF2": [-0.88, 0.3, 11.5, 11.8, 12.1], "r²SCAN+rVV10": [-1.14, 0.23, 12.2, 12.5, 12.7], "optB88-vdW": [-0.7, 0.35, 10.9, 11.4, 11.8], "RPBE": [0.17, 0.17, 7.7, 7.9, 8.2], "bonds_at_the_saddle": "C–H 1.52 Å", "log10_prefactor": 14.5}, {"step": "Nb(CH3NCH2)(N(CH3)2)4* → Nb(N(CH3)2)4* + CH3NCH2*", "rev-vdW-DF2": [-1.29, 0.74, 5.3, 6.7, 7.6], "r²SCAN+rVV10": [-1.33, 0.64, 6.3, 7.5, 8.3], "optB88-vdW": [-1.24, 0.76, 5.1, 6.5, 7.5], "RPBE": [-1.2, 0.85, 4.1, 5.7, 6.8], "bonds_at_the_saddle": "Nb–C 2.70 Å", "log10_prefactor": 13.1}, {"step": "Nb(N(CH3)2)4* → Nb(N(CH3)2)3* + N(CH3)2*", "rev-vdW-DF2": [-2.06, 0.31, 9.6, 10.2, 10.6], "r²SCAN+rVV10": [-2.14, 0.35, 9.2, 9.9, 10.3], "optB88-vdW": [-1.91, 0.32, 9.5, 10.1, 10.6], "RPBE": [-2.11, 0.43, 8.4, 9.2, 9.7], "bonds_at_the_saddle": "Nb–N 2.94 Å", "log10_prefactor": 12.9}, {"step": "Nb(N(CH3)2)3* → Nb(N(CH3)2)2* + N(CH3)2*", "rev-vdW-DF2": [-0.46, 2.8, 4.6, 5.8], "r²SCAN+rVV10": [-0.51, 0.99, 3.0, 4.7, 6.0], "optB88-vdW": [-0.39, 0.99, 2.9, 4.7, 6.0], "RPBE": [-0.35, 1.14, 1.4, 3.4, 4.8], "bonds_at_the_saddle": "Nb–N 3.99 Å", "log10_prefactor": 13.5}, {"step": "Nb(N(CH3)2)2* → Nb(N(CH3)2)* + N(CH3)2*", "rev-vdW-DF2": [-0.22, 0.57, 8.5, 9.5, 10.2], "r²SCAN+rVV10": [-0.26, 0.65, 7.7, 8.9, 9.7], "optB88-vdW": [-0.18, 0.57, 8.5, 9.6, 10.3], "RPBE": [-0.34, 0.39, 10.4, 11.1, 11.6], "bonds_at_the_saddle": "Nb–N 3.94 Å", "log10_prefactor": 14.6}, {"step": "Nb(N(CH3)2)* → Nb(CH3NCH2)* + H*", "rev-vdW-DF2": [0.17, 1.0, 3.6, 5.2, 6.3], "r²SCAN+rVV10": [0.16, 1.12, 2.3, 4.1, 5.4], "optB88-vdW": [0.19, 1.06, 3.0, 4.7, 5.9], "RPBE": [0.34, 1.16, 1.9, 3.8, 5.1], "bonds_at_the_saddle": "C–H 1.77 Å", "log10_prefactor": 14.0}, {"step": "Nb(CH3NCH2)* → Nb* + CH3NCH2*", "rev-vdW-DF2": [0.29, 1.19, -0.4, 1.7, 3.2], "r²SCAN+rVV10": [0.09, 1.23, -0.9, 1.3, 2.9], "optB88-vdW": [0.29, 1.19, -0.4, 1.7, 3.2], "RPBE": [0.66, 1.71, -6.0, -2.9, -0.7], "bonds_at_the_saddle": "Nb–N 2.58 Å", "log10_prefactor": 12.1}, {"step": "N(CH3)2* → CH3NCH2* + H*", "times": "3", "rev-vdW-DF2": [0.27, 1.36, 0.0, 2.3, 3.9], "r²SCAN+rVV10": [0.28, 1.52, -1.8, 0.8, 2.6], "optB88-vdW": [0.28, 1.45, -1.0, 1.4, 3.1], "RPBE": [0.38, 1.46, -1.1, 1.4, 3.1], "bonds_at_the_saddle": "C–H 1.50 Å", "log10_prefactor": 14.2}, {"step": "CH3NCH2* → CH3NCH2(g)", "times": "5", "rev-vdW-DF2": [1.84, 1.84, -0.5, 2.7, 5.0], "r²SCAN+rVV10": [1.97, 1.97, -1.9, 1.6, 4.0], "optB88-vdW": [1.84, 1.84, -0.5, 2.7, 5.0], "RPBE": [0.87, 0.87, 9.8, 11.3, 12.3], "log10_prefactor": 18.9}, {"step": "2 H* → H2*", "times": "5/2", "note": "Its top is the highest of several saddles.", "rev-vdW-DF2": [0.68, 1.35, -0.7, 1.9, 3.7], "r²SCAN+rVV10": [0.78, 1.51, -2.5, 0.4, 2.5], "optB88-vdW": [0.68, 1.31, -0.3, 2.2, 4.0], "RPBE": [0.61, 1.27, 0.1, 2.6, 4.3], "bonds_at_the_saddle": "H–H 0.77 Å", "log10_prefactor": 13.7}, {"step": "H2* → H2(g)", "times": "5/2", "rev-vdW-DF2": [0.23, 0.23, 13.0, 13.1, 13.1], "r²SCAN+rVV10": [0.3, 0.3, 12.4, 12.8, 13.1], "optB88-vdW": [0.16, 0.16, 13.0, 13.1, 13.1], "RPBE": [0.02, 0.02, 13.0, 13.1, 13.1], "log10_prefactor": 15.1}, {"step": "Nb* → Nb(s)", "reaction_energy_eV": {"rev-vdW-DF2": -0.3, "r²SCAN+rVV10": 0.05, "optB88-vdW": -0.34, "RPBE": -0.16}}, {"step": "1/2 Nb(s) + Si* → 1/2 NbSi2(s)", "times": "2", "reaction_energy_eV": {"rev-vdW-DF2": -0.68, "r²SCAN+rVV10": -0.78, "optB88-vdW": -0.56, "RPBE": -0.66}}]}, {"dose": "Si2H6", "sum": "Si2H6(g) → 3 H2(g) + 2 Si*", "steps": [{"step": "Si2H6(g) → Si2H6*", "rev-vdW-DF2": [-0.98, 0.0, 5.0, 5.0, 4.9], "r²SCAN+rVV10": [-1.0, 0.0, 5.0, 5.0, 4.9], "optB88-vdW": [-0.82, 0.0, 5.0, 5.0, 4.9], "RPBE": [-0.14, 0.0, 2.7, 2.5, 2.5]}, {"step": "Si2H6* → SiH3SiH2* + H*, with no saddle by assumption", "note": "Many starts of Si2H6* fell apart as they relaxed on the learned potential PET-MAD, so the simulation lets it split and rejoin with no saddle, beside any path that has one. DFT didn't test that.", "reaction_energy_eV": {"rev-vdW-DF2": -1.02, "r²SCAN+rVV10": -1.2, "optB88-vdW": -0.77, "RPBE": -0.79}}, {"step": "SiH3SiH2* → SiH2* + SiH3*", "rev-vdW-DF2": [-0.34, 0.84, 4.1, 5.8, 6.9], "r²SCAN+rVV10": [-0.31, 0.93, 3.2, 5.0, 6.2], "optB88-vdW": [-0.48, 0.59, 6.8, 8.0, 8.8], "RPBE": [-0.38, 0.87, 3.8, 5.5, 6.6], "bonds_at_the_saddle": "Si–Si 3.87 Å", "log10_prefactor": 13.2}, {"step": "SiH3* → SiH2* + H*", "rev-vdW-DF2": [-0.4, 0.15, 12.4, 12.5, 12.6], "r²SCAN+rVV10": [-0.42, 0.2, 11.9, 12.1, 12.3], "optB88-vdW": [-0.23, 0.34, 10.4, 10.9, 11.2], "RPBE": [-0.38, 0.17, 12.2, 12.3, 12.5], "bonds_at_the_saddle": "Si–H 2.27 Å", "log10_prefactor": 13.9}, {"step": "SiH2* → SiH* + H*", "times": "2", "rev-vdW-DF2": [-0.38, 0.03, 13.0, 13.1, 13.1], "r²SCAN+rVV10": [-0.47, 0.01, 13.0, 13.1, 13.1], "optB88-vdW": [-0.39, 0.04, 13.0, 13.1, 13.1], "RPBE": [-0.31, 0.08, 12.7, 12.8, 12.8], "bonds_at_the_saddle": "Si–H 1.97 Å", "log10_prefactor": 13.3}, {"step": "SiH* → Si* + H*", "times": "2", "rev-vdW-DF2": [0.01, 0.75, 6.1, 7.4, 8.3], "r²SCAN+rVV10": [0.0, 0.91, 4.4, 6.0, 7.1], "optB88-vdW": [-0.05, 0.79, 5.7, 7.1, 8.1], "RPBE": [0.01, 0.77, 5.9, 7.2, 8.2], "bonds_at_the_saddle": "Si–H 1.95 Å", "log10_prefactor": 14.0}, {"step": "2 H* → H2*", "times": "3", "values": "as above"}, {"step": "H2* → H2(g)", "times": "3", "values": "as above"}]}]}, "competing_reactions": {"fastest_steps_of_each_reactant_and_ligand": {"Nb(N(CH3)2)5*": [{"step": "Nb(N(CH3)2)5* → Nb(CH3NCH2)(N(CH3)2)4* + H*", "values": "as above"}, {"step": "Nb(N(CH3)2)5* → Nb(N(CH3)2)5(g)", "rev-vdW-DF2": [0.97, 0.97, 8.7, 10.4, 11.5], "r²SCAN+rVV10": [1.0, 1.0, 8.4, 10.1, 11.3], "optB88-vdW": [1.18, 1.18, 6.5, 8.5, 9.9], "RPBE": [-0.63, 0.0, 13.0, 13.1, 13.1], "log10_prefactor": 18.9}, {"step": "Nb(N(CH3)2)5* + H* → Nb(N(CH3)2)4* + HN(CH3)2*", "note": "Its top is the highest of several saddles.", "rev-vdW-DF2": [-1.81, 0.5, 7.2, 8.1, 8.8], "r²SCAN+rVV10": [-2.06, 0.45, 7.7, 8.6, 9.2], "optB88-vdW": [-1.61, 0.53, 6.9, 7.8, 8.5], "RPBE": [-1.13, 0.52, 7.0, 7.9, 8.6], "bonds_at_the_saddle": "Nb–N 2.19 Å, N–H 1.65 Å", "log10_prefactor": 12.5}], "Si2H6*": [{"step": "Si2H6* → SiH3SiH2* + H*", "rev-vdW-DF2": [-1.02, 0.0, 13.0, 13.1, 13.1], "r²SCAN+rVV10": [-1.2, 0.0, 13.0, 13.1, 13.1], "optB88-vdW": [-0.77, 0.01, 13.0, 13.1, 13.1], "RPBE": [-0.79, 0.01, 13.0, 13.1, 13.1], "bonds_at_the_saddle": "Si–H 1.92 Å", "log10_prefactor": 13.1}, {"step": "Si2H6* → 2 SiH3*", "rev-vdW-DF2": [-0.96, 0.22, 10.1, 10.5, 10.8], "r²SCAN+rVV10": [-1.08, 0.22, 10.1, 10.5, 10.8], "optB88-vdW": [0.29, 9.4, 9.9, 10.3], "RPBE": [-0.79, 0.33, 9.0, 9.6, 10.0], "bonds_at_the_saddle": "Si–Si 2.45 Å", "log10_prefactor": 12.5}, {"step": "Si2H6* → Si2H6(g)", "rev-vdW-DF2": [0.98, 0.98, 6.3, 8.1, 9.3], "r²SCAN+rVV10": [1.0, 1.0, 6.1, 7.9, 9.2], "optB88-vdW": [0.82, 0.82, 8.0, 9.5, 10.5], "RPBE": [0.14, 0.14, 13.0, 13.1, 13.1], "log10_prefactor": 16.7}], "N(CH3)2*": [{"step": "N(CH3)2* → CH3NCH2* + H*", "values": "as above"}]}, "the_precursor_alone": {"gases_given_off_less_taken_up_per_nm2": {"H2(g)": 6.3, "HCN(g)": 1.1, "Nb(N(CH3)2)5(g)": -0.53, "CH3NCH2(g)": 0.15, "HN(CH3)2(g)": 0.028, "C2H2(g)": 0.0056}, "left_on_each_nm2": {"Si*": 2.0, "N*": 1.3, "CHC*": 1.3, "C2*": 0.61}, "one_of_its_routes": "3/7 NbSi2(s) + Nb(N(CH3)2)5(g) → 2/7 Nb5Si3(s) + 5 CH3NCH2(g) + 5/2 H2(g)", "steps": [{"step": "Nb(N(CH3)2)5(g) → Nb(N(CH3)2)5*", "values": "as above"}, {"step": "Nb(N(CH3)2)5* → Nb(CH3NCH2)(N(CH3)2)4* + H*", "values": "as above"}, {"step": "Nb(CH3NCH2)(N(CH3)2)4* → Nb(N(CH3)2)4* + CH3NCH2*", "values": "as above"}, {"step": "Nb(N(CH3)2)4* → Nb(N(CH3)2)3* + N(CH3)2*", "values": "as above"}, {"step": "Nb(N(CH3)2)3* → Nb(N(CH3)2)2* + N(CH3)2*", "values": "as above"}, {"step": "Nb(N(CH3)2)2* → Nb(N(CH3)2)* + N(CH3)2*", "values": "as above"}, {"step": "Nb(N(CH3)2)* → Nb* + N(CH3)2*", "rev-vdW-DF2": [0.18, 1.05, 0.4, 2.4, 3.8], "r²SCAN+rVV10": [-0.04, 1.16, -0.7, 1.5, 3.0], "optB88-vdW": [0.2, 1.05, 0.4, 2.4, 3.8], "RPBE": [0.62, 1.29, -2.1, 0.3, 2.0], "bonds_at_the_saddle": "Nb–N 3.98 Å", "log10_prefactor": 11.7}, {"step": "N(CH3)2* → CH3NCH2* + H*", "times": "4", "values": "as above"}, {"step": "CH3NCH2* → CH3NCH2(g)", "times": "5", "values": "as above"}, {"step": "2 H* → H2*", "times": "5/2", "values": "as above"}, {"step": "H2* → H2(g)", "times": "5/2", "values": "as above"}, {"step": "Nb* → Nb(s)", "values": "as above"}, {"step": "5/7 NbSi2(s) → 1/7 Nb5Si3(s) + Si*", "times": "2", "reaction_energy_eV": {"rev-vdW-DF2": 0.27, "r²SCAN+rVV10": 0.28, "optB88-vdW": 0.15, "RPBE": 0.23}}, {"step": "1/2 Nb(s) + Si* → 1/2 NbSi2(s)", "times": "2", "values": "as above"}]}, "by_thermodynamics": {"Nb(N(CH3)2)5": {"reaction": "17/4 NbSi2(s) + Nb(N(CH3)2)5(g) → 5/4 Si3N4(s) + 21/4 NbC(s) + 19/4 SiC(s) + 15 H2(g)", "electronic energy, and free energy at 200, 300 and 400 °C with each gas at 1 bar, in eV": {"rev-vdW-DF2": [-7.6, -18.1, -19.61, -21.15], "r²SCAN+rVV10": [-8.09, -18.6, -20.1, -21.64], "optB88-vdW": [-9.09, -19.6, -21.1, -22.64], "RPBE": [-3.12, -13.63, -15.13, -16.67]}}, "Si2H6": {"reaction": "Si2H6(g) → 2 Si(s) + 3 H2(g)", "electronic energy, and free energy at 200, 300 and 400 °C with each gas at 1 bar, in eV": {"rev-vdW-DF2": [-0.58, -1.56, -1.74, -1.92], "r²SCAN+rVV10": [-0.48, -1.46, -1.64, -1.82], "optB88-vdW": [-0.52, -1.49, -1.67, -1.86], "RPBE": [-0.12, -1.1, -1.28, -1.46]}}}, "decomposition_in_the_gas": {"method": "Single points in Gaussian bases in our DFT code, on PBE0-D3(BJ) structures, for the single steps that a search with the learned potential OrbMol-v2 found likeliest. Saddles have transition-state theory's rates, and bonds that break without one a ceiling, from rejoining at every collision. Surfaces, chains and routes of several steps aren't counted, and can be far faster. Against 5 measured rates of silanes' and aluminium alkyls' eliminations at high pressure, the rates were off by a mean factor of 18.1 in ωB97M-V, 19.8 in PBE0-D3(BJ) and 86.0 in r²SCAN-D4. So ωB97M-V missed our pass mark (tenfold, with differences under 50% off and 85% right in sign). No transition metal's rate was checked, nor the slowing at low pressure. These rates aren't in the simulation.", "Nb(N(CH3)2)5": {"fastest_at_400_°C": "Nb(N(CH3)2)5 → Nb(N(CH3)2)4 + N(CH3)2", "log10 of a ceiling on the calculated channels' forward rate per second at 200, 300 and 400 °C": {"ωB97M-V": [-1.1, 2.0, 4.5], "PBE0-D3(BJ)": [0.4, 2.9, 5.1], "r²SCAN-D4": [0.0, 2.4, 4.3], "ωB97M(2)": [-1.1, 1.4, 3.3]}}, "Si2H6": {"fastest_at_400_°C": "Si2H6 → SiH4 + SiH2", "doubts": ["Some of these results are doubtful; see the notes after them."], "log10 of the calculated channels' forward rate per second at 200, 300 and 400 °C": {"ωB97M-V": [-7.6, -3.8, -1.2], "PBE0-D3(BJ)": [-9.8, -5.4, -2.5], "r²SCAN-D4": [-9.9, -5.5, -2.6], "ωB97M(2)": [-8.0, -4.1, -1.5], "CCSD(T)": [-8.0, -4.1, -1.5]}, "notes_on_the_results": {"doubts": ["This molecule is one of the check's. At 327 °C and high pressure, ωB97M-V's rate for single molecules is 25 times too fast."]}}}}, "simulated_growth": {"about": "Simulated every 25 °C. Growth is the metal's atoms a nm² in the last cycle, and counts from 0.15. That deposit may then still be changing, by tenfold or more. What one reactant deposits otherwise is named at about that share, and etching is a net loss of the metal. Such rates assume an endless supply of gas. Self-limited growth needn't be saturated, since the cycle may clear the residues that stop a reactant by itself. A window is where growth is self-limited, the metal's share of the deposit is within 9 at.% of the film's, the precursor doesn't go on depositing with its residues, and no foreign solid is named. One is named only if it's favoured at the end of every dose (in unlimited growth, of the precursor's), among the elements and the incomplete set of compounds, nearly all binary, that were calculated. The face also has to hold over one atom a nm² of each of its foreign elements, even if only in whole ligands, so a solid may be favoured within a window too. Of several, the one that gains most for each of its atoms is named, though another may be more stable. All four functionals put every checked deposition from a halide, a carbonyl or RuO4 too far uphill, by about half of its enthalpy's mean size, so a lack of growth, or etching, may be false even where they agree.", "doubt": "Any metal from the precursor by itself grows at this compound face's rates, though it would soon cover the face, so such growth may be false. The precursor's carbon has no sink in the model's main runs, so any that stays shuts the face, and limits the growth by assumption. A lack of deposition by the precursor alone, or a window's upper end, is therefore no sign that it's stable. In the other limit, if its carbon can also become graphite with no barrier, which may be too easy, the precursor alone first goes on depositing at 475 °C in rev-vdW-DF2. Near or below the simulated amounts of NH*, N* and Si*, DFT's layers rebuild the face or react, so their saturation is unsure, and a real face may go on reacting.", "rev-vdW-DF2": {"Nb in a cycle": [0, 0, 0, 0, 0.0082, 0.011, 0.033], "Si in a cycle": [0, 0, 0, 0, 0.017, 0.021, 0.067], "Nb from the precursor alone, with no sink for its carbon": [0.013, 0, 0, 0, 0.0066, 0.01, 0.029], "Nb from the precursor alone, if its residues can form solids, and its carbon graphite, with no barrier": [0.014, 0, 0.0096, 0, 0, 0.019, 0.055], "still_changing_in_the_last_cycle": "100 and 300 to 325 °C", "C left in broken ligands by its first dose": [11, 12, 11, 8.0, 5.1, 4.0, 3.8], "at_400_°C_where_the_cycles_give_no_growth": {"left_on_each_nm2": {"Si*": 16, "CHC*": 2.0, "C2*": 1.2}, "most_limiting_step": "C2H2* → C2H2(g), in the dose and purge of Nb(N(CH3)2)5. Its barrier on the bare face is 2.67 eV. Made ten times faster both ways, it raises the growth a few cycles later from 0.033 to 0.098, the most of 23 tried that pile up no residue."}}, "r²SCAN+rVV10": {"°C": [100, 150, 200, 250, 300, 350, 400], "Nb in a cycle": [0, 0, 0, 0, 0.022, 0.036, 0.11], "Si in a cycle": [0.0062, 0.0056, 0, 0.0093, 0.043, 0.073, 0.22], "Nb from the precursor alone, with no sink for its carbon": [0, 0.017, 0, 0, 0.018, 0.02, 0.087], "the same if its residues can form solids": [0, 0.018, 0, 0, 0, 0.025, 0.15], "Nb from the precursor alone, if its residues can form solids, and its carbon graphite, with no barrier": [0, 0.018, 0, 0.012, 0.029, 0.095, 0.21], "still_changing_in_the_last_cycle": "125 and 300 to 325 °C", "C left in broken ligands by its first dose": [12, 13, 13, 13, 9.3, 4.9], "at_400_°C_where_the_cycles_give_no_growth": {"left_on_each_nm2": {"Si*": 16, "CHC*": 2.9, "C2*": 0.32}, "most_limiting_step": "CH3NCH2* → CH3NCH2(g), in the dose and purge of Nb(N(CH3)2)5. Its barrier on the bare face is 1.97 eV. Made ten times faster both ways, it raises the growth a few cycles later from 0.11 to 0.2, the most of 24 tried that pile up no residue."}}, "optB88-vdW": {"°C": [100, 150, 200, 250, 300, 350, 400], "Nb in a cycle": [0, 0, 0, 0, 0.019, 0.036, 0.13], "Si in a cycle": [0, 0, 0, 0.0078, 0.038, 0.072, 0.25], "Nb from the precursor alone, with no sink for its carbon": [0.014, 0, 0, 0, 0.013, 0.03, 0.11], "the same if its residues can form solids": [0.015, 0, 0, 0, 0.0064, 0.073, 0.19], "Nb from the precursor alone, if its residues can form solids, and its carbon graphite, with no barrier": [0.015, 0, 0.019, 0.0079, 0.02, 0.088, 0.21], "still_changing_in_the_last_cycle": "100 and 300 to 325 °C", "earlier_cycles_that_did_grow_where_the_last_doesn't,_if_ten_or_more": {"400 °C": 11}, "C left in broken ligands by its first dose": [12, 13, 12, 13, 8.8, 4.7, 3.9], "at_400_°C_where_the_cycles_give_no_growth": {"left_on_each_nm2": {"Si*": 14, "CHC*": 2.4, "C2*": 0.73}, "most_limiting_step": "CH3NCH2* → CH3NCH2(g), in the dose and purge of Nb(N(CH3)2)5. Its barrier on the bare face is 1.84 eV. Made ten times faster both ways, it raises the growth a few cycles later from 0.13 to 0.34, the most of 22 tried that pile up no residue."}}, "RPBE": {"°C": [100, 150, 200, 250, 300, 350, 400], "Nb in a cycle": [0, 0, 0, 0, 0, 0, 0], "Si in a cycle": [0, 0, 0, 0, 0, 0, 0], "Nb from the precursor alone, with no sink for its carbon": [0, 0, 0, 0, 0, 0, 0], "Nb from the precursor alone, if its residues can form solids, and its carbon graphite, with no barrier": [0, 0, 0, 0, 0, 0, 0], "C left in broken ligands by its first dose": [0, 0, 0, 0, 0, 0, 0], "at_400_°C_where_the_cycles_give_no_growth": {"left_on_each_nm2": {"Si*": 14}}}, "rev-vdW-DF2, if every adsorbate crowds every other": {"50 to 75 °C": "no growth of NbSi2, with solid Si3N4 favoured", "100 to 150 °C": "no growth of NbSi2, with solid SiC favoured", "175 to 200 °C": "no growth of NbSi2", "225 to 350 °C": "no growth of NbSi2, with solid Si3N4 favoured", "375 to 650 °C": "no growth of NbSi2"}}, "one_simulated_cycle": {"about": "Only the largest amounts are given.", "doses": [{"dose": "Nb(N(CH3)2)5", "gases_given_off_less_taken_up": {"CH3NCH2(g)": 0.13, "H2(g)": 0.089, "HCN(g)": 0.036, "Nb(N(CH3)2)5(g)": -0.033, "C2H2(g)": 0.011}, "left_after_its_purge": {"Si*": 16, "CHC*": 2.2, "C2*": 1.1}, "change_in_solids": {"NbSi2(s)": 0.033}}, {"dose": "Si2H6", "gases_given_off_less_taken_up": {"H2(g)": 0.16, "Si2H6(g)": -0.033, "C2H2(g)": 0.0093, "HCN(g)": 0.0054}, "left_after_its_purge": {"Si*": 16, "CHC*": 2.0, "C2*": 1.2}, "change_in_solids": {}}]}, "simulated_window_up_to_400_°C": {"rev-vdW-DF2": "none", "r²SCAN+rVV10": "none", "optB88-vdW": "none", "RPBE": "none", "agreement": "No functional has one.", "rev-vdW-DF2, if every adsorbate crowds every other": "none"}}